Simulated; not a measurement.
{"formula": "Y6SeO12", "space_group": "R-3", "property": "point defect", "of": {"defect": "interstitial O"}, "method": {"name": "r²SCAN supercell at one k-point, searched from several starting structures in PBEsol, relaxed in VASP, given its energies by single points in our DFT code, corrected for its size, and set against HSE06's band edges", "program": "VASP 6.6.1 for the supercells' structures, with our DFT code for their energies, our DFT code for the band edges and the permittivity, and pydefect 0.10.1 for the correction", "known_error": "This sort of defect wasn't checked systematically, but donors' levels deeper than 0.1 eV were 0.4 eV from measured ones on average, and anion vacancies' 0.6 eV; formation energies were 0.5 eV off for Schottky and Frenkel pairs, nearly all in halides, and a like calculation of neutral oxygen vacancies was 0.8 eV off. All those tests but the oxygen vacancies' had VASP's energies for the supercells, and not our DFT code's. The cells weren't relaxed again in our DFT code, which would usually change the energies only slightly. A capture's relaxation and emission peak are more sensitive to that."}, "notes": ["Charges from +2 to −2 were calculated, in a supercell of 76 atoms whose images lie 9.7 Å apart. There, at one mean-value k-point, away from Γ, VASP relaxed 20 defect structures with PBEsol, and then, with r²SCAN, the best at each charge that the defect held. A relaxation stops, often at its first step in the second functional, once it is predicted to gain under 4 meV more in the first or 8 meV in the second, and that gain is counted. One that runs out of steps may have up to 50 meV left. The size correction (after Kumagai and Oba) uses a static permittivity of 14.3 to 15.6 by axis.", "By these energies the crystal can't form from O₂ at 1000 K and 1 bar (−1.10 eV for O), so, of the growths that its competing phases allow, the one that needs the least of that gas is taken, whether or not it is the best. These energies put the crystal 8 meV per atom above its competing phases of other formulas, which is within the functional's error, so it is taken as level with them, which narrows the chemical potentials' range or fixes them. From its element at 0 K, whatever else that would form, it costs 0.63 eV less.", "The remaining notes are on the crystal's structure and ground state.", "The gap in r²SCAN is typically 20 to 30% too narrow, by our tests."], "caution": "Some of these results are doubtful; see the notes after them.", "values": {"host_band_gap_eV": 3.92, "stable_charges": [1, 0, -2], "transition_levels": [{"charges": "+1/0", "above_valence_band_eV": 0.98, "below_conduction_band_eV": 2.94}, {"charges": "0/-2", "above_valence_band_eV": 2.16, "below_conduction_band_eV": 1.76}], "formation_energy_with_fermi_level_at_valence_band_top_eV": {"+1": 1.12, "0": 2.1, "-1": 4.43, "-2": 6.41}, "formation_energy_with_fermi_level_in_mid_gap_eV": 2.1, "growth_for_these_energies": {"chemical_potentials_from_elements_at_0_K_eV": {"O": -0.63}, "in_equilibrium_with": ["the phases into which the crystal would decompose, in its place", "solid Y₂O₃ from the Materials Project", "solid Y₂O₂(SeO₄) (structure by analogy)", "solid Y₂(SeO₃)₃ (structure by analogy)"]}, "unpaired_electrons": {"+1": 1, "0": 0, "-2": 0}, "capture_of_a_carrier": {"charge_before": -2, "captures": "hole", "zero_phonon_line_eV": 1.98, "relaxation_energy_eV": null, "mean_phonon_energy_meV": null, "huang_rhys_factor": null, "classical_barrier_to_nonradiative_capture_eV": null, "emission_peak_if_radiative_eV": null, "emission_width_at_300_K_eV": null}}, "structure": {"cell": {"a": 9.664, "c": 9.29}, "sites": [["Y", "18f", 0.045, 0.2554, 0.6456], ["Se", "3a", 0, 0, 0], ["O", "18f", 0.0337, 0.2266, 0.4033], ["O", "18f", 0.0436, 0.1772, 0.8925]], "relaxed_in": "r²SCAN", "starting_structure": "a guess, made by putting other elements into another crystal's structure, and relaxing or resizing it with learned potentials"}, "ground_state": {"method": "r²SCAN", "program": "our DFT code", "energy_above_hull_meV_per_atom": 8, "magnetic_order": "none"}, "notes_on_the_results": {"notes": ["Aligned by the mean electrostatic potential, HSE06's valence-band top lies 0.77 eV below r²SCAN's, and its conduction-band bottom 0.42 eV above r²SCAN's, whose gap is 2.72 eV with the supercell's settings. Unless it is said below, a deep level stays put while those edges move, so its depth changes by that edge's shift.", "The formation energies and levels are from single points in our DFT code with r²SCAN, at the same k-point, on the structures that VASP relaxed: the perfect cell's and the defect's at charges of +2, +1, 0, −1 and −2. The elements' energies are our DFT code's too, as the chemical potentials are. The structures, the spins, the orbitals that decide which states count and the relaxation that follows a capture are VASP's. So are r²SCAN's own gap and band edges above, and the energy by which the perfect crystal traps a carrier, which therefore compares only roughly with the energies here.", "The level (0/−2) takes more than one electron at once (negative U), and there the charge −1 lies 0.17 eV higher.", "At a charge of −2, it has 3 Y at 2.07 Å. At a charge of 0, it has 1 O at 1.49 Å. At a charge of +1, with one unpaired electron and 51% of the atoms' spin on two O, it has 1 O at 1.42 Å.", "At a charge of −2 the defect can capture a hole from the valence-band top, which frees 1.98 eV. The energy that the atoms then give to phonons is uncertain, since before they move the captured carrier may lie partly in a band, so it isn't given, and nor is what follows from it. Any error in HSE06's gap passes into these energies. This capture is at the level (−1/−2), 1.98 eV above the valence-band top and 1.93 eV below the conduction-band bottom. That isn't among the levels above, since the state at a charge of −1 misses being stable by 0.17 eV where it comes nearest. In that state, with one unpaired electron and 68% of the atoms' spin on one O, it has 3 Y at 2.21 Å and 6 O at 2.50 Å. The hole is taken from its band's edge, though by this method it first traps itself in this crystal, by 0.72 eV, which would lower the zero-phonon line by as much.", "With the Fermi level at the valence-band top, the formation energy is 2.39 eV at a charge of +2. By these runs that charge is never stable, and in a larger cell the defect may not keep it.", "With the Fermi level less than 0.71 eV below the conduction-band bottom its energy is below zero, so it would form until it had pushed the Fermi level back.", "Each charge's spin was chosen at a k-point that splits degenerate levels, and in PBEsol unless another came close there, so a higher one may be the true one. Only its likeliest places were calculated, so a lower one may have been missed. Only the nearest neighbours are listed, so longer bonds may be left out. HSE06 often makes so wide a gap too narrow, by a few tenths of an eV or, in the widest, by over 2 eV, so levels may lie further from one edge or both than is given, and one just inside the true gap may be missed. The edges' error also passes into the formation energies of charged states, and of those with a shallow or localised carrier."]}, "run_times": {"this_property": ["Our DFT code, r²SCAN single point (19 atoms, 54 k-points): 7 s on 4 vCPUs (Intel Xeon).", "Our DFT code, HSE06 single point with band energies (19 atoms, 54 k-points, bands at 1 k-point): 68 s on 16 vCPUs (Intel Xeon).", "Our DFT code, r²SCAN single point with band energies (19 atoms, 100 k-points, bands at 4 k-points): 12 s on 4 vCPUs (Intel Xeon).", "Our DFT code, r²SCAN DFPT Γ-point phonons, permittivity and Born charges with their ground state (19 atoms, 81 k-points, further k-points of its own for the field's response): 54 s on 16 vCPUs (AMD EPYC).", "pydefect, finite-size charge corrections, 19 runs: 2 to 5 s each on 4 vCPUs (AMD EPYC), summing to 70 s.", "Our DFT code, r²SCAN single point, 6 runs (1 k-point): from 17 s (77 atoms) to 47 s (77 atoms, spin-polarised, charged cell) on 4 vCPUs (Intel Xeon), summing to 2.9 min.", "Its runs, timed or not, include those on the perfect crystal, and any on an element, but not those behind its hull of competing phases."]}}